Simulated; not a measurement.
{"formula": "La(BH4)3", "space_group": "Fm-3c", "property": "refractive index and optical absorption", "method": {"name": "r²SCAN by independent particles, moved to HSE06's gap, without excitons, local fields, phonons or spin–orbit coupling", "program": "dft", "known_error": "In our tests on 54 crystals with direct gaps over 1.2 eV, it missed the refractive index measured below the gap by 3% on average, while Abbe numbers were about a quarter too high, and absorption near the edge was often only half the measured."}, "notes": ["r²SCAN misplaces the f levels of La, so the transitions from or to them are unreliable.", "The onsets share the error of HSE06's gap. In our tests on 19 crystals other than halides to which it gave over 6 eV, HSE06 missed the measured gap, mostly an edge of absorption, by 0.65 eV on average, and was usually too narrow.", "The remaining notes are on the crystal's structure and ground state.", "The gap in r²SCAN is typically 20 to 30% too narrow, by our tests."], "caution": "Some of these results are doubtful; see the notes after them.", "values": {"refractive_index_at_long_wavelengths": 1.57, "electronic_permittivity": 2.48, "refractive_index_at_589_nm": 1.6, "abbe_number": 34, "onset_of_direct_absorption_at_1_per_μm_eV": 6.08, "onset_above_band_gap_eV": 0.0, "onset_of_direct_absorption_at_10_per_μm_eV": 6.15, "direct_absorption_at_589_nm_per_μm": 0, "efficiency_of_an_ideal_solar_cell_0.5_μm_thick_by_direct_absorption_percent": 0.0}, "structure": {"cell": {"a": 11.666}, "sites": [["La", "8b", 0, 0, 0], ["B", "24c", 0.25, 0, 0], ["H", "96i", 0, 0.0873, 0.1917]], "relaxed_in": "r²SCAN", "starting_structure": "a guess, made by putting other elements into another crystal's structure, and relaxing or resizing it with learned potentials"}, "ground_state": {"method": "r²SCAN", "program": "dft", "energy_above_hull_meV_per_atom": 0, "magnetic_order": "none"}, "notes_on_the_results": {"notes": ["Every transition is moved up by 0.76 eV, which makes the least direct gap 6.08 eV, as in HSE06. That is also its band gap.", "The transition across r²SCAN's least direct gap, at Γ, is allowed: its Kane energy 2|p|²/m is 1.33 eV, as a mean over polarisations. Several states lie at each end, and the Kane energy is summed over those at one end.", "Up to 13 eV, the mean ε₂, smoothed by 0.1 eV, has 5 peaks, of which the lowest in energy and the most prominent are 3.2 at 6.4 eV, 3.4 at 7.9 eV, 2.8 at 9.1 eV and 2.6 at 11.5 eV.", "Spin–orbit coupling, which is left out, narrows the band gap by 0.06 eV, and may move the onsets by as much."]}, "run_times": {"this_property": ["HSE06 single point with band energies (32 atoms, 16 k-points, bands at 3 k-points): 14 s on 16 vCPUs (AMD EPYC).", "r²SCAN single point with independent-particle optics (32 atoms, 4×4×4 k-mesh, 145 bands, k·p interpolation between the k-points): 71 s on 4 vCPUs (Intel Xeon).", "r²SCAN single point with independent-particle optics (32 atoms, 4×4×4 k-mesh, 1 k-point for the optics, 82 empty bands): 27 s on 4 vCPUs (Intel Xeon).", "Together these used 10 vCPU-minutes."]}}